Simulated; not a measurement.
{"material": "Be₂Fe on α-Ga₂O₃(0001)", "family": "contacts to zinc oxide and gallium oxide", "design": {"semiconductor": "alpha-Ga2O3", "face": "(0001)", "contact": "Be2Fe"}, "name": "Be₂Fe on α-Ga₂O₃(0001)", "semiconductor": "alpha-Ga2O3", "semiconductor_face": "(0001)", "contact": "Be2Fe", "contact_structure": "relaxed from COD 7221338", "contact_space_group": "P6_3/mmc", "spin": "parallel moments", "terminating_element": null, "segregated_element": null, "method": "Periodic cells of alternating semiconductor and contact, each with two interfaces and its own orientation of the contact, which takes the strain. The learned potential PET-MAD chose each cell's endings and arrangement. Our DFT code then relaxed all but the semiconductor's middle in r²SCAN (PAW, 480 eV). A barrier joins r²SCAN's Fermi level to the bulk's HSE06 band edges through the electrostatic potential in that middle, with spin–orbit coupling in the valence edge. It and the interface energy are means of the cell's two interfaces. The interface energy is against the bulk semiconductor and the strained contact, whose strain energy is the learned potential's, at the chemical potentials given, which are in the middle of any range that is left free, and against the pure element for any added atoms. That with no reservoir has each cell at the potentials that favour it least, of those that the two crystals allow. A relaxation has settled once its forces are under 0.12 eV/Å and the next step promises under 0.03 eV, or once they are under 0.35 eV/Å and two steps have gained under 0.03 eV.", "check_against_measurements": {"summary": "This method failed its comparison with measurements on such contacts. Against published electron barriers of 28 contacts on ZnO and β-Ga₂O₃, it was 0.57 eV off (root mean square), and 0.28 eV too low on average. The difference between two contacts was 0.75 eV off, which is worse than the 0.25 eV of predicting none, as it makes barriers vary with the metal far more than measured ones do. Compounds and interface energies are unchecked. That comparison came before the search was made to favour stoichiometric faces, and a rerun of most of its cases was still worse than predicting none. The calculated gaps of ZnO and β-Ga₂O₃ are only 2.50 and 4.19 eV, against a measured 3.35 (as quoted in Allen's thesis, University of Canterbury, 2008) and 4.88 (as quoted by Mock et al., Physical Review B 96, 245205, 2017), so hole barriers are probably too low. So these values are this method's, and aren't known to be a real contact's.", "properties": {}}, "notes": ["every interface is clean and at 0 K; the search lets the outer 3 to 4 Å of each crystal mix, which for a reactive metal can take up most or all of the contact, as that may be only 11 Å thick", "the search is short and can miss the lowest arrangement, and the barriers have no image lowering or band bending", "the k-mesh is shifted to leave out the zone's centre, so states at a band's very edge aren't sampled; a negative barrier means that the Fermi level lies in the band, and its size is rough", "VASP supplied the band edges' small steps from the k-mesh to the true extrema, and the spin–orbit shift", "in choosing the cells, any more or less O than a stoichiometric face has was priced at whichever end of the semiconductor's range of chemical potentials favours it least", "the learned potential has no spin; in r²SCAN the moments were set parallel and no other order was tried, though the real crystal may be antiferromagnetic or nonmagnetic"], "caution": "Some of these results are doubtful; see the notes after them.", "electron_barrier_eV": 0.04, "hole_barrier_eV": 4.58, "hse06_band_gap_eV": 4.62, "interface_energy_J_per_m2": -3.1, "interface_energy_with_no_reservoir_J_per_m2": 0.05, "values_are": "means over the cells", "cells_without_a_result": 0, "barrier_standard_error_eV": 0.47, "barrier_standard_error_is": "from the difference between a cell's two interfaces", "chemical_potentials_against_the_elements_eV": {"Ga": -2.59, "O": -1.72, "Be": -0.17, "Fe": -0.35}, "cells": [{"contact_face": "(0001)", "contact_strains_percent": [3.0, 3.0], "area_angstrom2": 64.5, "formula": "Be92Fe40Ga53O93", "electron_barrier_eV": 0.04, "hole_barrier_eV": 4.58, "interface_energy_J_per_m2": -3.1, "rough_electron_barriers_at_the_semiconductors_upper_and_lower_faces_from_the_field_in_its_middle_eV": [0.51, -0.43], "depth_of_the_deepest_atom_whose_bonding_differs_from_the_bulks_angstrom": 3.8, "k_mesh": [4, 4, 1], "largest_force_eV_per_angstrom": 0.143, "relaxation_settled": false, "thickest_mixed_layer_angstrom": 2.6, "contact_atoms": 132, "contact_atoms_over_3.6_angstrom_from_the_semiconductors": 83, "structure_from_the_learned_potential": {"lattice_angstrom": [[0.0, 8.633, 0.0], [-7.476, -4.317, 0.0], [-2.702, -4.184, 39.995]], "species": ["Be", "Be", "Be", "Be", "Be", "Be", "Be", "Be", "Be", "Be", "Be", "Be", "Fe", "Fe", "Fe", "Fe", "Be", "Be", "Be", "Be", "Fe", "Fe", "Fe", "Fe", "O", "Be", "O", "Be", "Be", "Be", "Be", "Be", "Be", "Be", "Be", "Be", "O", "Be", "O", "O", "Be", "O", "O", "O", "O", "O", "O", "Ga", "Ga", "Ga", "Ga", "Ga", "Ga", "O", "O", "O", "O", "O", "O", "O", "O", "O", "Ga", "Ga", "Ga", "Ga", "Ga", "Ga", "O", "O", "O", "O", "O", "O", "O", "O", "O", "Ga", "Ga", "Ga", "Ga", "Ga", "Ga", "O", "O", "O", "O", "O", "O", "O", "O", "O", "Ga", "Ga", "Ga", "Ga", "Ga", "Ga", "O", "O", "O", "O", "O", "O", "O", "O", "O", "Ga", "Ga", "Ga", "Ga", "Ga", "Ga", "O", "O", "O", "O", "O", "O", "O", "O", "O", "Ga", "Ga", "Ga", "Ga", "Ga", "Ga", "O", "O", "O", "O", "O", "O", "O", "O", "O", "Ga", "Ga", "Ga", "Ga", "Ga", "Ga", "O", "O", "O", "O", "O", "O", "O", "O", "O", "Ga", "Ga", "Ga", "Ga", "Ga", "Ga", "O", "O", "O", "O", "O", "O", "O", "O", "O", "Ga", "Ga", "Ga", "Ga", "Ga", "Be", "O", "O", "O", "Be", "O", "O", "O", "O", "O", "O", "Be", "Be", "Be", "Be", "Be", "Be", "Be", "Be", "Be", "Be", "O", "Fe", "Fe", "Fe", "Be", "Fe", "Be", "Be", "Be", "Fe", "Fe", "Fe", "Fe", "Be", "Be", "Be", "Be", "Be", "Be", "Be", "Be", "Be", "Be", "Be", "Be", "Fe", "Fe", "Fe", "Fe", "Be", "Be", "Be", "Be", "Fe", "Fe", "Fe", "Fe", "Be", "Be", "Be", "Be", "Be", "Be", "Be", "Be", "Be", "Be", "Be", "Be", "Fe", "Fe", "Fe", "Fe", "Be", "Be", "Be", "Be", "Fe", "Fe", "Fe", "Fe", "Be", "Be", "Be", "Be", "Be", "Be", "Be", "Be", "Be", "Be", "Be", "Be", "Fe", "Fe", "Fe", "Fe", "Be", "Be", "Be", "Be", "Fe", "Fe", "Fe", "Fe"], "cartesian_positions_angstrom": [[-6.649, 3.868, -16.393], [-1.101, 7.103, -16.39], [-2.902, -0.433, -16.364], [-2.908, 6.104, -16.361], [-2.959, 3.884, -16.364], [-6.643, 1.694, -16.335], [-4.831, 0.673, -16.326], [-4.853, 4.96, -16.326], [-6.668, -2.642, -16.278], [-2.966, 1.801, -16.228], [-1.124, 2.8, -16.219], [-6.676, -0.35, -16.22], [-4.828, -1.546, -15.27], [-0.854, 0.371, -15.148], [-1.191, 4.96, -15.11], [-4.856, 2.873, -14.857], [-7.084, -1.491, -14.528], [-0.007, 6.951, -14.542], [-3.693, 0.285, -14.521], [-3.581, 5.33, -14.522], [-2.281, 7.22, -14.5], [-6.075, 4.701, -14.428], [-5.821, 0.924, -14.328], [-2.558, 3.371, -14.312], [-2.442, 1.636, -13.14], [-3.904, -1.481, -13.033], [-7.432, -1.519, -13.02], [-1.776, 5.861, -12.979], [-1.992, 0.088, -12.918], [-4.401, 4.224, -12.911], [-4.014, 1.741, -12.863], [-6.195, 2.715, -12.862], [-6.901, -0.066, -12.747], [-6.56, -2.767, -12.712], [-1.434, 2.687, -12.583], [-5.021, 0.068, -11.47], [-4.226, -1.355, -11.447], [-2.523, 4.309, -11.365], [-1.719, 5.693, -11.386], [-1.599, -0.025, -11.334], [-7.477, 4.238, -11.238], [-6.628, 2.904, -11.327], [-4.121, 4.28, -11.321], [-4.229, 1.458, -11.257], [-6.604, -0.01, -11.188], [-6.708, -3.011, -11.171], [-1.659, 2.998, -11.068], [-4.974, 5.76, -10.331], [-0.012, 5.764, -10.314], [-2.512, 1.434, -10.273], [-2.495, -1.426, -10.029], [-4.983, 2.862, -9.89], [-0.009, 2.896, -9.832], [-0.782, 7.134, -9.148], [-3.415, 5.772, -9.14], [-3.269, 0.069, -9.102], [-5.747, -1.566, -9.038], [-5.725, 4.408, -9.019], [-5.951, 1.459, -9.007], [-0.968, 1.444, -9.001], [-0.752, 4.463, -8.99], [-3.287, 2.76, -8.989], [-4.961, -0.001, -8.138], [-2.506, 4.346, -8.126], [-0.006, 8.616, -8.122], [-5.013, -2.876, -7.517], [-7.458, 1.408, -7.507], [-2.475, 1.466, -7.488], [-4.213, -1.318, -6.799], [-1.738, 5.651, -6.794], [-1.522, -0.011, -6.785], [-6.723, 3.0, -6.786], [-4.008, 4.327, -6.787], [-4.224, 1.31, -6.78], [-6.74, -3.007, -6.771], [-6.478, -0.027, -6.769], [-1.722, 3.034, -6.762], [0.004, 2.876, -5.883], [-2.496, -1.439, -5.901], [-4.984, 2.88, -5.901], [-4.985, -0.0, -5.285], [-7.48, -4.32, -5.278], [-2.49, 4.319, -5.28], [-3.242, -0.123, -4.529], [-0.768, 1.57, -4.524], [-3.47, 2.869, -4.531], [-5.733, 4.193, -4.532], [-3.258, 5.887, -4.528], [-5.958, -1.45, -4.524], [-0.747, 4.197, -4.524], [-5.75, 1.573, -4.531], [-0.978, 7.184, -4.525], [-2.492, 1.439, -3.657], [-4.984, -2.878, -3.657], [0.0, 5.755, -3.657], [0.0, 2.878, -3.064], [-2.492, -1.439, -3.064], [-4.984, 2.878, -3.064], [-6.72, 0.128, -2.24], [-1.736, 2.75, -2.24], [-6.498, -2.878, -2.24], [-1.736, 0.128, -2.24], [-4.228, -1.567, -2.24], [-1.513, 5.755, -2.24], [-4.228, 4.445, -2.24], [-6.72, 2.75, -2.24], [-4.005, 1.439, -2.24], [-4.984, 0.0, -1.417], [-7.476, -4.316, -1.417], [-2.492, 4.316, -1.417], [-2.492, 1.439, -0.823], [-4.984, 5.755, -0.823], [-7.476, 1.439, -0.823], [-0.757, 1.311, 0.0], [-5.741, -1.311, 0.0], [-0.979, 4.316, 0.0], [-3.249, 5.627, 0.0], [-0.757, 7.322, 0.0], [-3.471, 0.0, 0.0], [-5.741, 1.311, 0.0], [-3.249, 3.006, 0.0], [-5.963, 4.316, 0.0], [0.0, 2.878, 0.823], [-2.492, -1.439, 0.823], [-4.984, 2.878, 0.823], [-4.984, 0.0, 1.417], [-7.476, -4.316, 1.417], [-2.492, 4.316, 1.417], [-4.228, 1.567, 2.24], [-6.72, -0.128, 2.24], [-4.005, -1.439, 2.24], [-6.72, -2.75, 2.24], [-1.736, -0.128, 2.24], [-6.498, 2.878, 2.24], [-1.736, 5.884, 2.24], [-4.228, 4.188, 2.24], [-1.513, 2.878, 2.24], [-2.492, 1.439, 3.064], [-4.984, -2.878, 3.064], [0.0, 5.755, 3.064], [0.0, 2.878, 3.657], [-2.492, -1.439, 3.657], [-4.984, 2.878, 3.657], [-5.745, -1.556, 4.513], [-3.239, 0.138, 4.522], [-5.96, 1.421, 4.491], [-0.777, 7.069, 4.508], [-5.732, 4.446, 4.51], [-0.976, 1.442, 4.542], [-3.246, 2.762, 4.537], [-0.756, 4.431, 4.519], [-3.483, 5.772, 4.512], [-4.972, 0.003, 5.254], [-7.468, -4.322, 5.39], [-2.502, 4.345, 5.265], [-2.506, 1.456, 5.9], [-4.998, -2.874, 5.875], [-0.008, 5.744, 5.858], [-6.77, 2.97, 6.675], [-1.76, 5.594, 6.727], [-6.678, -3.036, 6.782], [-4.204, -1.312, 6.773], [-6.552, -0.038, 6.81], [-4.267, 1.401, 6.788], [-4.024, 4.304, 6.805], [-1.562, 0.051, 6.836], [-1.68, 2.95, 6.866], [-5.175, 2.997, 7.614], [-2.47, 7.166, 7.614], [-7.414, -1.565, 7.613], [-5.022, 0.069, 8.008], [-2.472, 4.265, 8.06], [-0.543, 0.004, 8.156], [-0.912, 7.237, 8.82], [-5.941, 1.63, 8.938], [-5.633, 4.357, 9.052], [-0.089, 5.957, 8.957], [-3.357, 0.027, 9.004], [-3.29, 5.827, 9.008], [-5.79, -1.524, 9.029], [-0.934, 1.324, 9.077], [-0.81, 4.505, 9.112], [-3.25, 2.82, 9.131], [-4.911, 5.74, 9.07], [-2.542, 1.4, 9.15], [-3.726, -0.426, 10.445], [-5.495, 1.728, 10.459], [-2.606, 5.863, 10.439], [-5.763, 3.991, 10.522], [-0.569, 1.52, 10.575], [-6.095, -1.173, 10.556], [-3.668, 3.14, 10.591], [-0.817, 4.103, 10.621], [-5.153, 0.239, 10.865], [-0.078, 7.3, 11.979], [-3.898, 5.166, 12.026], [-3.509, 0.946, 12.049], [-6.364, 0.5, 12.053], [-0.056, 2.851, 12.124], [-2.584, -1.307, 12.132], [-6.365, -3.381, 12.159], [-2.291, 2.965, 12.179], [-5.037, 3.06, 12.337], [-1.34, 5.271, 12.505], [-1.328, 0.788, 12.747], [-5.023, -1.56, 12.861], [-6.889, 1.89, 13.796], [-3.16, 4.071, 13.879], [-4.978, 0.856, 13.855], [-1.244, 7.261, 13.887], [-6.882, 3.957, 13.883], [-3.123, 6.131, 13.914], [-6.921, -0.306, 13.919], [-3.19, -0.235, 13.932], [-4.995, 5.052, 13.938], [-3.178, 1.892, 13.954], [-1.238, 2.997, 13.99], [-6.928, -2.42, 13.992], [-1.281, 5.148, 15.128], [-5.034, 2.968, 15.112], [-1.274, 0.76, 15.1], [-4.996, -1.382, 15.112], [-2.552, 3.0, 15.542], [-6.255, 0.83, 15.504], [-2.52, -1.36, 15.539], [-6.279, -3.567, 15.551], [-0.015, 2.962, 15.979], [-3.784, 0.78, 15.955], [-0.041, 7.261, 15.954], [-3.776, 5.131, 15.963], [-1.88, 6.152, 17.169], [-5.617, 3.988, 17.17], [-1.883, 1.835, 17.146], [-5.618, -0.32, 17.151], [-1.877, 4.084, 17.16], [-5.614, 1.917, 17.148], [-1.885, -0.237, 17.169], [-5.62, -2.402, 17.168], [-0.081, 5.115, 17.148], [-3.826, 2.958, 17.158], [-0.089, 0.8, 17.17], [-3.82, -1.358, 17.176], [-0.032, 2.956, 18.386], [-3.777, 0.796, 18.381], [-0.031, 7.265, 18.368], [-3.773, 5.108, 18.382], [-2.522, 2.958, 18.793], [-6.266, 0.792, 18.79], [-2.527, -1.358, 18.798], [-6.269, -3.513, 18.8], [-1.284, 5.115, 19.212], [-5.019, 2.957, 19.201], [-1.282, 0.797, 19.212], [-5.02, -1.358, 19.218], [-1.227, 2.951, 20.43], [-4.974, 0.794, 20.427], [-1.24, 7.278, 20.426], [-4.972, 5.118, 20.43], [-6.913, -2.394, 20.443], [-3.177, -0.248, 20.435], [-6.914, 1.921, 20.409], [-3.176, 4.074, 20.436], [-6.915, -0.328, 20.436], [-3.177, 1.824, 20.413], [-6.911, 4.001, 20.432], [-3.173, 6.154, 20.433], [-1.29, 5.142, 21.617], [-5.031, 2.952, 21.606], [-1.286, 0.754, 21.635], [-4.986, -1.372, 21.65], [-2.512, 2.9, 22.025], [-6.289, 0.812, 22.037], [-2.537, -1.355, 22.088], [-6.246, -3.472, 22.067], [-0.038, 2.963, 22.517], [-3.77, 0.777, 22.489], [-0.055, 7.265, 22.486], [-3.764, 5.137, 22.512]]}, "structure_relaxed_in_r2scan": {"lattice_angstrom": [[0.0, 8.633, 0.0], [-7.476, -4.317, 0.0], [-2.784, -4.227, 40.503]], "species": ["Be", "Be", "Be", "Be", "Be", "Be", "Be", "Be", "Be", "Be", "Be", "Be", "Fe", "Fe", "Fe", "Fe", "Be", "Be", "Be", "Be", "Fe", "Fe", "Fe", "Fe", "O", "Be", "O", "Be", "Be", "Be", "Be", "Be", "Be", "Be", "Be", "Be", "O", "Be", "O", "O", "Be", "O", "O", "O", "O", "O", "O", "Ga", "Ga", "Ga", "Ga", "Ga", "Ga", "O", "O", "O", "O", "O", "O", "O", "O", "O", "Ga", "Ga", "Ga", "Ga", "Ga", "Ga", "O", "O", "O", "O", "O", "O", "O", "O", "O", "Ga", "Ga", "Ga", "Ga", "Ga", "Ga", "O", "O", "O", "O", "O", "O", "O", "O", "O", "Ga", "Ga", "Ga", "Ga", "Ga", "Ga", "O", "O", "O", "O", "O", "O", "O", "O", "O", "Ga", "Ga", "Ga", "Ga", "Ga", "Ga", "O", "O", "O", "O", "O", "O", "O", "O", "O", "Ga", "Ga", "Ga", "Ga", "Ga", "Ga", "O", "O", "O", "O", "O", "O", "O", "O", "O", "Ga", "Ga", "Ga", "Ga", "Ga", "Ga", "O", "O", "O", "O", "O", "O", "O", "O", "O", "Ga", "Ga", "Ga", "Ga", "Ga", "Ga", "O", "O", "O", "O", "O", "O", "O", "O", "O", "Ga", "Ga", "Ga", "Ga", "Ga", "Be", "O", "O", "O", "Be", "O", "O", "O", "O", "O", "O", "Be", "Be", "Be", "Be", "Be", "Be", "Be", "Be", "Be", "Be", "O", "Fe", "Fe", "Fe", "Be", "Fe", "Be", "Be", "Be", "Fe", "Fe", "Fe", "Fe", "Be", "Be", "Be", "Be", "Be", "Be", "Be", "Be", "Be", "Be", "Be", "Be", "Fe", "Fe", "Fe", "Fe", "Be", "Be", "Be", "Be", "Fe", "Fe", "Fe", "Fe", "Be", "Be", "Be", "Be", "Be", "Be", "Be", "Be", "Be", "Be", "Be", "Be", "Fe", "Fe", "Fe", "Fe", "Be", "Be", "Be", "Be", "Fe", "Fe", "Fe", "Fe", "Be", "Be", "Be", "Be", "Be", "Be", "Be", "Be", "Be", "Be", "Be", "Be", "Fe", "Fe", "Fe", "Fe", "Be", "Be", "Be", "Be", "Fe", "Fe", "Fe", "Fe"], "cartesian_positions_angstrom": [[-6.621, 3.974, -16.394], [-1.069, 7.187, -16.433], [-2.887, -0.369, -16.417], [-2.884, 6.157, -16.41], [-2.909, 3.972, -16.38], [-6.613, 1.798, -16.344], [-4.798, 0.732, -16.368], [-4.8, 5.047, -16.37], [-6.636, -2.547, -16.336], [-2.914, 1.846, -16.323], [-1.076, 2.914, -16.283], [-6.625, -0.308, -16.313], [-4.786, -1.474, -15.154], [-1.015, 0.666, -15.155], [-0.985, 5.11, -15.053], [-4.823, 2.891, -14.942], [-7.113, -1.434, -14.517], [0.036, 7.228, -14.569], [-3.572, 0.453, -14.552], [-3.483, 5.276, -14.503], [-2.295, 7.234, -14.53], [-5.995, 4.89, -14.39], [-5.86, 0.815, -14.289], [-2.5, 3.222, -14.318], [-2.435, 1.504, -13.016], [-3.916, -1.518, -12.986], [-7.569, -1.522, -12.971], [-1.756, 5.879, -12.944], [-1.937, -0.029, -12.863], [-4.386, 4.218, -12.867], [-4.054, 1.738, -12.82], [-6.164, 2.745, -12.875], [-7.013, -0.075, -12.716], [-6.591, -2.693, -12.664], [-1.532, 2.656, -12.471], [-5.053, 0.072, -11.547], [-4.198, -1.349, -11.351], [-2.534, 4.317, -11.413], [-1.728, 5.724, -11.29], [-1.566, -0.076, -11.232], [-7.43, 4.251, -11.357], [-6.589, 2.904, -11.268], [-4.132, 4.283, -11.225], [-4.236, 1.451, -11.187], [-6.64, -0.047, -11.137], [-6.733, -2.947, -11.097], [-1.695, 2.994, -10.97], [-4.969, 5.778, -10.32], [-0.005, 5.772, -10.307], [-2.52, 1.396, -10.258], [-2.486, -1.449, -10.016], [-4.978, 2.874, -9.91], [-0.011, 2.888, -9.842], [-0.784, 7.079, -9.025], [-3.443, 5.781, -9.038], [-3.239, 0.062, -9.014], [-5.752, -1.564, -8.974], [-5.722, 4.411, -8.958], [-5.952, 1.466, -8.961], [-0.977, 1.448, -8.93], [-0.75, 4.451, -8.933], [-3.298, 2.74, -8.919], [-4.97, 0.006, -8.149], [-2.508, 4.327, -8.137], [0.0, 8.616, -8.132], [-5.0, -2.873, -7.534], [-7.473, 1.425, -7.53], [-2.482, 1.452, -7.5], [-4.228, -1.311, -6.738], [-1.738, 5.634, -6.731], [-1.513, -0.002, -6.724], [-6.728, 3.003, -6.731], [-4.007, 4.334, -6.729], [-4.221, 1.29, -6.719], [-6.726, -3.013, -6.72], [-6.484, -0.003, -6.723], [-1.734, 3.017, -6.711], [0.006, 2.88, -5.895], [-2.496, -1.439, -5.904], [-4.983, 2.877, -5.908], [-4.987, -0.003, -5.299], [-7.478, -4.32, -5.294], [-2.489, 4.321, -5.298], [-3.25, -0.129, -4.488], [-0.758, 1.568, -4.488], [-3.472, 2.88, -4.489], [-5.736, 4.187, -4.493], [-3.251, 5.886, -4.489], [-5.964, -1.443, -4.486], [-0.754, 4.19, -4.484], [-5.741, 1.57, -4.491], [-0.981, 7.192, -4.485], [-2.492, 1.439, -3.657], [-4.984, -2.878, -3.657], [0.0, 5.755, -3.657], [0.0, 2.878, -3.064], [-2.492, -1.439, -3.064], [-4.984, 2.878, -3.064], [-6.72, 0.128, -2.24], [-1.736, 2.75, -2.24], [-6.498, -2.878, -2.24], [-1.736, 0.128, -2.24], [-4.228, -1.567, -2.24], [-1.513, 5.755, -2.24], [-4.228, 4.445, -2.24], [-6.72, 2.75, -2.24], [-4.005, 1.439, -2.24], [-4.984, 0.0, -1.417], [-7.476, -4.316, -1.417], [-2.492, 4.316, -1.417], [-2.492, 1.439, -0.823], [-4.984, 5.755, -0.823], [-7.476, 1.439, -0.823], [-0.757, 1.311, 0.0], [-5.741, -1.311, 0.0], [-0.979, 4.316, 0.0], [-3.249, 5.627, 0.0], [-0.757, 7.322, 0.0], [-3.471, 0.0, 0.0], [-5.741, 1.311, 0.0], [-3.249, 3.006, 0.0], [-5.963, 4.316, 0.0], [0.0, 2.878, 0.823], [-2.492, -1.439, 0.823], [-4.984, 2.878, 0.823], [-4.984, 0.0, 1.417], [-7.476, -4.316, 1.417], [-2.492, 4.316, 1.417], [-4.228, 1.567, 2.24], [-6.72, -0.128, 2.24], [-4.005, -1.439, 2.24], [-6.72, -2.75, 2.24], [-1.736, -0.128, 2.24], [-6.498, 2.878, 2.24], [-1.736, 5.884, 2.24], [-4.228, 4.188, 2.24], [-1.513, 2.878, 2.24], [-2.492, 1.439, 3.064], [-4.984, -2.878, 3.064], [0.0, 5.755, 3.064], [0.0, 2.878, 3.657], [-2.492, -1.439, 3.657], [-4.984, 2.878, 3.657], [-5.733, -1.55, 4.464], [-3.24, 0.137, 4.49], [-5.96, 1.407, 4.438], [-0.771, 7.08, 4.478], [-5.739, 4.454, 4.462], [-0.984, 1.432, 4.502], [-3.243, 2.758, 4.493], [-0.762, 4.438, 4.476], [-3.478, 5.764, 4.47], [-4.975, 0.006, 5.27], [-7.459, -4.317, 5.416], [-2.503, 4.336, 5.27], [-2.51, 1.451, 5.911], [-4.996, -2.875, 5.874], [-0.004, 5.744, 5.858], [-6.728, 2.958, 6.616], [-1.758, 5.612, 6.681], [-6.688, -3.001, 6.703], [-4.211, -1.3, 6.708], [-6.555, -0.05, 6.745], [-4.274, 1.378, 6.733], [-4.023, 4.291, 6.727], [-1.544, 0.049, 6.818], [-1.685, 2.969, 6.798], [-5.168, 3.001, 7.639], [-2.491, 7.171, 7.607], [-7.436, -1.572, 7.636], [-5.047, 0.056, 8.003], [-2.49, 4.267, 8.027], [-0.616, 0.028, 8.225], [-0.908, 7.228, 8.79], [-5.952, 1.591, 8.894], [-5.689, 4.355, 8.985], [-0.1, 5.936, 8.954], [-3.372, 0.012, 8.954], [-3.331, 5.84, 8.869], [-5.868, -1.536, 8.947], [-0.978, 1.378, 9.046], [-0.822, 4.474, 9.03], [-3.336, 2.835, 9.018], [-4.958, 5.735, 9.098], [-2.609, 1.414, 9.24], [-3.684, -0.42, 10.445], [-5.551, 1.67, 10.447], [-2.867, 5.915, 10.37], [-5.715, 4.048, 10.505], [-0.655, 1.627, 10.581], [-6.158, -1.202, 10.516], [-3.655, 3.135, 10.552], [-0.888, 4.116, 10.575], [-5.205, 0.129, 10.836], [-0.068, 7.254, 11.827], [-3.901, 5.109, 12.0], [-3.66, 1.036, 12.03], [-6.444, 0.609, 12.093], [-0.103, 2.931, 12.154], [-2.592, -1.335, 12.123], [-6.381, -3.346, 12.143], [-2.367, 2.978, 12.192], [-5.119, 3.02, 12.48], [-1.373, 5.145, 12.639], [-1.303, 0.813, 12.741], [-5.042, -1.367, 12.764], [-6.952, 1.911, 13.927], [-3.222, 4.082, 13.975], [-5.047, 0.84, 13.966], [-1.312, 7.293, 13.923], [-6.947, 4.032, 13.942], [-3.212, 6.186, 13.972], [-6.944, -0.286, 13.994], [-3.209, -0.224, 13.967], [-5.054, 5.123, 13.982], [-3.214, 1.899, 14.01], [-1.294, 2.989, 14.04], [-6.948, -2.399, 14.025], [-1.332, 5.158, 15.249], [-5.082, 2.977, 15.224], [-1.336, 0.805, 15.279], [-5.057, -1.338, 15.265], [-2.586, 2.996, 15.674], [-6.32, 0.834, 15.651], [-2.57, -1.332, 15.654], [-6.315, -3.508, 15.666], [-0.088, 2.984, 16.112], [-3.828, 0.827, 16.088], [-0.087, 7.295, 16.07], [-3.821, 5.142, 16.087], [-1.937, 6.194, 17.359], [-5.674, 4.034, 17.364], [-1.938, 1.879, 17.368], [-5.676, -0.28, 17.36], [-1.939, 4.094, 17.365], [-5.678, 1.934, 17.354], [-1.938, -0.226, 17.366], [-5.674, -2.385, 17.365], [-0.117, 5.141, 17.361], [-3.859, 2.982, 17.362], [-0.115, 0.831, 17.37], [-3.856, -1.327, 17.36], [-0.084, 2.985, 18.644], [-3.824, 0.825, 18.638], [-0.087, 7.301, 18.635], [-3.822, 5.147, 18.641], [-2.579, 2.986, 19.058], [-6.316, 0.824, 19.052], [-2.582, -1.336, 19.056], [-6.312, -3.492, 19.055], [-1.333, 5.142, 19.469], [-5.074, 2.981, 19.463], [-1.329, 0.823, 19.476], [-5.067, -1.336, 19.475], [-1.293, 2.98, 20.747], [-5.038, 0.822, 20.749], [-1.306, 7.296, 20.748], [-5.038, 5.136, 20.746], [-6.954, -2.384, 20.748], [-3.219, -0.234, 20.754], [-6.96, 1.929, 20.748], [-3.218, 4.09, 20.753], [-6.953, -0.287, 20.75], [-3.215, 1.87, 20.747], [-6.955, 4.033, 20.747], [-3.218, 6.196, 20.752], [-1.33, 5.142, 22.016], [-5.066, 2.982, 21.989], [-1.328, 0.825, 22.029], [-5.07, -1.337, 22.04], [-2.56, 2.968, 22.444], [-6.318, 0.824, 22.444], [-2.591, -1.33, 22.482], [-6.316, -3.477, 22.453], [-0.08, 2.981, 22.868], [-3.81, 0.818, 22.855], [-0.113, 7.299, 22.844], [-3.818, 5.144, 22.847]]}}], "notes_on_the_results": {"notes": ["in cell 1 one or more of the contact's atoms have at least four O neighbours, as in their oxide, which the mixed layer's thickness can miss; the barrier is that of this reacted interface", "in cell 1 the two interfaces together hold much more O than the semiconductor's formula gives, as the search could add and remove atoms; a real contact with less O to draw on could have another barrier", "the relaxation of cell 1 stopped before it had settled, so those values aren't a fully relaxed interface's", "at electron barriers under 0.27 eV the Fermi level is inside r²SCAN's own conduction band, whose electrons may hold the barrier up", "in its cell the two crystals have mixed, so the interface isn't abrupt: the barrier there is that of the mixed layer found, and not of the contact's own crystal and face, and the interface energy includes the heat of that reaction, as far as this thin cell and short search let it go", "the search could add or remove atoms at the chemical potentials given, as if from a reservoir, and the interface energy includes what that gained; had the two crystals been their only source, with pure elements left over, the same cells would give 0.05 J/m², or less if those elements reacted in turn"]}, "run_times": ["structure search with the learned potential PET-MAD (278 atoms): 1,435 s on 16 vCPUs (AMD EPYC).", "r²SCAN relaxation in our DFT code (278 atoms): 2,001 s on 16 vCPUs (AMD EPYC).", "r²SCAN single point in our DFT code (278 atoms): 6,296 s on 60 vCPUs (Intel Xeon)."]}